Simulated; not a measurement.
{"reaction": "ZrH3 → ZrH2 + H", "what": "Loss of H from zirconium trihydride as a radical, in the gas", "about": "Each species is calculated as one uncharged molecule in vacuum, in its lowest form found, whatever its form in a real solid, liquid or vapour. Molecules are chosen to fill series, and some have never been made.", "series": ["Loss of H from MH3 as a radical, in the gas", "Loss of X from ZrX3 as a radical, in the gas", "Loss of H from ZrHₙ as a radical, in the gas"], "method": {"program": "The DFT code, in Gaussian basis sets, with all electrons and scalar relativity (X2C).", "structures": "Shapes, conformers and spins were searched with the learned potential OrbMol-v2. The lowest few of each spin were then relaxed in PBE0-D3(BJ), which also gave the harmonic vibrations. That used x2c-TZVPPall on C and H, and the energies' basis on other atoms.", "energies": "Single points on those structures, each with a search for lower electronic states, in x2c-TZVPPall (quadruple zeta from K on) with added diffuse functions, and with no counterpoise correction. Open shells are unrestricted, and so is a singlet where that lowers it. Each species has the spin that is lowest in ωB97M-V, which is the main method. ωB97M(2) is a double hybrid. Its second-order term can fail badly for a partly filled d shell, above all in the first row.", "CCSD(T)": "On restricted Hartree–Fock orbitals, in x2c-TZVPPall, plus MP2's change on going to x2c-QZVPPall with added diffuse functions. Hf to Hg instead have cc-pwCVTZ-PP and cc-pwCVQZ-PP, with core potentials. The valence is correlated, with any shells just under it, and the rest is frozen. It isn't extrapolated to a complete basis.", "thermal_terms": "An ideal gas at 1 bar, of rigid rotors with PBE0-D3(BJ)'s unscaled harmonic vibrations. The entropy of modes under about 100 cm⁻¹ is damped by Grimme's formula. Only one conformer counts, so entropies and free energies of floppy molecules are rough. All the methods share these terms, and the spin–orbit shift.", "charges_and_bond_orders": "Intrinsic charges and spin populations come from the DFT code's own form of intrinsic atomic orbitals, and bond orders are Wiberg–Mayer indices in similar orbitals.", "spin_orbit_coupling": "Its shift is that of self-consistent two-component PBE0, in a triple-zeta basis with spin–orbit core potentials on heavy atoms. A light degenerate radical has its first-order lowering instead, and a free F, Cl or Br atom has its hydride's shift plus that lowering (an atom's from the DFT code's built-in PBE atom)."}, "check_against_measurements": "This reaction counts as unchecked, as the check had too few cases like it. On 30 measured transition metals' bond enthalpies (nearly all to F, Cl or methyl, and none of them to Zr or Hf), ωB97M-V is off by a mean of 18 kJ/mol (4.8%), and passes the marks that were set beforehand.", "check_of_the_search": "Of 139 random reactions that were searched again, with 2.5 times the effort and other random starts, 0 of 263 species and 2 of 32 saddles came out over 4 kJ/mol lower. The largest fall in a barrier was 41 kJ/mol (13%). The reaction enthalpies moved by a mean of 0.1 kJ/mol (0.04%). That leaves out 1 whose repeat hadn't ended.", "doubts": ["Some of these results are doubtful; see the notes after them."], "products_less_reactants": {"enthalpy_at_298_K_kJ_per_mol": {"ωB97M-V": 307.3, "PBE0-D3(BJ)": 290.1, "r²SCAN-D4": 292.4, "ωB97M(2)": 305.0, "CCSD(T)": 311.1}, "agreement": "The 5 values agree on its sign. They span 21 kJ/mol, or 7% of ωB97M-V's.", "its_parts_kJ_per_mol": {"ωB97M-V electronic energy": 318.8, "spin–orbit shift": 0.0, "PBE0-D3(BJ) zero-point energy": -16.2, "heating to 298 K": 4.8}, "PBE0-D3(BJ)_entropy_at_298_K_J_per_mol_K": 107, "ωB97M-V_Gibbs_energy_at_1_bar_kJ_per_mol": {"298 K": 275, "500 K": 253, "700 K": 231}, "D3(BJ)_dispersion's_part_of_PBE0's_value_kJ_per_mol": 1.1}, "the_broken_bond_in_PBE0-D3(BJ)": {"ligand": "H", "distances_Å": {"Zr–H": 1.856}, "bond_order": 0.89, "relaxed_force_constant_N_per_m": 157, "ligand's_intrinsic_charge_e": -0.34, "ligand's_Bader_charge_e": -0.57, "electronic_energy_to_part_the_unrelaxed_fragments_kJ_per_mol": 301, "their_relaxation_afterwards_kJ_per_mol": {"the rest": 0, "the ligand": 0}}, "ceilings_on_the_rate": {"method": "A rough ceiling, as no path was searched: the equilibrium constant, times the rate at which the two products would rejoin if every collision of hard spheres 5 Å across did so, and at most kT/h. A barrier to rejoining, a change of spin or the need to line up makes the real rate lower, perhaps by powers of ten. It's the forward rate alone, in the high-pressure limit, so a small molecule at a reactor's pressure can be far slower, and a surface far faster. The rates aren't checked against measurements, and an error of 10 kJ/mol changes one 8-fold at 300 °C. The methods share their entropies, whose error can be tenfold too, and isn't in the spread.", "200 °C": {"log10_of_the_rate_per_s": {"ωB97M-V": -17.7, "PBE0-D3(BJ)": -15.8, "r²SCAN-D4": -16.0, "ωB97M(2)": -17.4, "CCSD(T)": -18.1}, "spread_across_methods_in_powers_of_ten": 2.3, "in_ωB97M-V": {"set_by": "the products' parting", "ΔH_kJ_per_mol": 309, "log10_of_the_prefactor_of_exp(−ΔH/RT)_per_s": 16.4}}, "300 °C": {"log10_of_the_rate_per_s": {"ωB97M-V": -11.8, "PBE0-D3(BJ)": -10.2, "r²SCAN-D4": -10.4, "ωB97M(2)": -11.6, "CCSD(T)": -12.1}, "spread_across_methods_in_powers_of_ten": 1.9, "in_ωB97M-V": {"set_by": "the products' parting", "ΔH_kJ_per_mol": 309, "log10_of_the_prefactor_of_exp(−ΔH/RT)_per_s": 16.4}}, "400 °C": {"log10_of_the_rate_per_s": {"ωB97M-V": -7.6, "PBE0-D3(BJ)": -6.3, "r²SCAN-D4": -6.5, "ωB97M(2)": -7.5, "CCSD(T)": -7.9}, "spread_across_methods_in_powers_of_ten": 1.6, "in_ωB97M-V": {"set_by": "the products' parting", "ΔH_kJ_per_mol": 310, "log10_of_the_prefactor_of_exp(−ΔH/RT)_per_s": 16.4}}}, "species": [{"species": "ZrH3", "name": "zirconium trihydride", "formula": "H3Zr", "spin": "doublet", "⟨S²⟩_in_ωB97M-V": 0.752, "starts_relaxed": {"by the learned potential": 16, "by DFT, until clearly higher": 5}, "in_PBE0-D3(BJ)": {"bonds_to_the_centre": [{"ligand": "H", "count": 3, "distances_Å": {"Zr–H": 1.856}, "bond_order": 0.89, "relaxed_force_constant_N_per_m": 157, "ligand's_intrinsic_charge_e": -0.34}], "angles_degrees": {"H–Zr–H": [117]}, "centre's_charge_e": {"intrinsic": 1.02, "Bader": 1.71}, "centre's_intrinsic_spin_population": 1.06, "dipole_moment_D": 1.41, "highest_filled_level_eV": -5.52, "orbital_gap_eV": 3.26, "zero_point_energy_kJ_per_mol": 39.1, "entropy_at_298_K_J_per_mol_K": 244, "strongest_harmonic_infrared_bands_[cm⁻¹,km/mol]": [[274, 201], [662, 150], [1634, 1231], [1666, 45]], "atoms_Å": "Zr 0.000 0.000 0.000; H 0.516 0.727 -1.627; H 1.363 -0.535 1.140; H -1.534 -1.045 -0.008"}}, {"species": "ZrH2", "name": "zirconium dihydride", "formula": "H2Zr", "spin": "triplet", "⟨S²⟩_in_ωB97M-V": 2.005, "spins_tried": ["singlet", "triplet"], "electronic_energies_of_other_low_spins_over_this_one_kJ_per_mol": {"broken-symmetry singlet (a mixture of spins, with ⟨S²⟩ = 0.84 in ωB97M-V)": {"ωB97M-V": 9.2, "PBE0-D3(BJ)": 15.0, "r²SCAN-D4": 14.9, "ωB97M(2)": 13.0}}, "starts_relaxed": {"by the learned potential": 18, "by DFT, until clearly higher": 6}, "in_PBE0-D3(BJ)": {"bonds_to_the_centre": [{"ligand": "H", "count": 2, "distances_Å": {"Zr–H": 1.859}, "bond_order": 0.89, "relaxed_force_constant_N_per_m": 153, "ligand's_intrinsic_charge_e": -0.34}], "angles_degrees": {"H–Zr–H": [119]}, "centre's_charge_e": {"intrinsic": 0.67, "Bader": 1.15}, "centre's_intrinsic_spin_population": 2.09, "dipole_moment_D": 2.51, "highest_filled_level_eV": -5.07, "orbital_gap_eV": 3.05, "zero_point_energy_kJ_per_mol": 22.9, "entropy_at_298_K_J_per_mol_K": 237, "strongest_harmonic_infrared_bands_[cm⁻¹,km/mol]": [[593, 67], [1608, 617], [1631, 203]], "atoms_Å": "Zr 0.000 0.000 0.000; H -1.739 -0.462 0.467; H 0.950 -1.128 -1.132"}}, {"species": "H", "name": "hydrogen atom", "formula": "H", "smiles": "[H]", "spin": "doublet", "⟨S²⟩_in_ωB97M-V": 0.75}], "notes_on_the_results": {"doubts": ["In ωB97M-V the broken-symmetry singlet (a mixture of spins, with ⟨S²⟩ = 0.84 in ωB97M-V) of ZrH2 is only 9 kJ/mol higher, which is too little to be sure of its spin."]}, "run_times": ["search over shapes, conformers and spins, with the learned potential OrbMol-v2, 2 runs (3 to 4 atoms): 13 to 21 s each on 4 vCPUs (AMD EPYC).", "PBE0-D3(BJ) relaxations and vibrations, in the DFT code, 3 runs (1 to 4 atoms): 4 to 348 s each on 4 vCPUs (AMD EPYC, Intel Xeon).", "single points in four functionals, with PBE0's charges and bond orders, in the DFT code, 4 runs (1 to 4 atoms): 7 to 105 s each on 4 vCPUs (AMD EPYC, Intel Xeon).", "PBE0 single points without and with spin–orbit coupling, in the DFT code, 3 runs (1 to 4 atoms): 3 to 33 s each on 4 vCPUs (AMD EPYC).", "CCSD(T) in a triple-zeta basis, and MP2 in a quadruple-zeta one, in the DFT code, 3 runs (1 to 4 atoms): 2 to 80 s each on 4 vCPUs (AMD EPYC).", "PBE0-D3(BJ) single points of the two unrelaxed fragments, in the DFT code (3 atoms): 11 s on 4 vCPUs (AMD EPYC)."]}